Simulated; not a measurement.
{"series": "Core levels of the products of the adsorption of the compounds MH4 on bare β-Ga₂O₃(010)", "what_changes": "the central atom M", "about": "These values are gathered from the members' own records, and the series may have further members that aren't given here. A pair of members is compared in the methods that have both. The methods disagree on it if two put it in opposite orders, each by more than any stated margin, and it's otherwise too close to tell if one is within that margin. Signs are counted likewise. A percentage is null where the mean size is within the margin. Agreement between methods doesn't show that they're right.", "quantities": [{"quantity": "shift of the named atom's line from the free molecule's, in eV", "methods_and_checks": ["Plane-wave PAW DFT in VASP 6.6.1, as the difference of total energies with and without a core hole, corrected on a surface for the hole's periodic images. Each functional takes the same structure, which r²SCAN+rVV10 in our DFT code relaxed, mostly from a learned potential's proposal. Each element's binding energies are tied to one measured line, so the functionals' agreement on their size shows little, and it's their changes between members that test them. The runs have a frozen core, and on our test molecules r²SCAN's 2p shifts of Al, Si, P and S were on average 6 to 7% larger than all-electron PySCF's, by up to 0.6 eV, and some metals' were off by as large a share or more. A small shift whose initial- and final-state parts nearly cancel can be off by a larger one. A member with unlike atoms of an element gives the sort that its note names. Unless the quantity names an element, that atom can be of another element from one member to the next, as the one that binds comes first. Outside metals each face has its own zero, its vacuum level, so a change of binding energy between faces includes that of their potentials, and spectra wouldn't show it as it stands. Members can differ in their site and coverage, and their own records have the known errors."], "members": [{"member": "SiH4", "note": "2p3/2 of Si in SiH3, bonded to 3 H, and to O of the surface; counted from free SiH4's Si bonded to 4 H; its sort is unchecked against measurements", "r²SCAN": 0.03, "HSE06": 0.08, "PBEsol": -0.1}, {"member": "GeH4", "note": "3d5/2 of Ge in GeH3, bonded to 3 H, and to O of the surface; counted from free GeH4's Ge bonded to 4 H; its sort is unchecked against measurements", "r²SCAN": 0.14, "HSE06": 0.2, "PBEsol": 0.03}], "agreement": {"margin": 0.1, "all methods": {"on_each_member's_sign": {"agree": 0, "disagree": 0, "too_close_to_tell": 2}, "on_each_pair's_order": {"agree": 1, "disagree": 0}}, "HSE06 against r²SCAN": {"on_each_member's_sign": {"agree": 1, "disagree": 0, "too_close_to_tell": 1}, "on_each_pair's_order": {"agree": 1, "disagree": 0}, "mean_difference": 0.055, "mean_absolute_difference_as_percent_of_the_mean_size": null, "mean_absolute_difference_in_changes_between_members_as_percent_of_their_mean_size": 9.1}, "PBEsol against r²SCAN": {"on_each_member's_sign": {"agree": 0, "disagree": 0, "too_close_to_tell": 2}, "on_each_pair's_order": {"agree": 1, "disagree": 0}, "mean_difference": -0.12, "mean_absolute_difference_as_percent_of_the_mean_size": null, "mean_absolute_difference_in_changes_between_members_as_percent_of_their_mean_size": 18.2}}}, {"quantity": "shift from the substrate's own line, of a surface atom that the species has changed, in eV", "methods_and_checks": ["Plane-wave PAW DFT in VASP 6.6.1, as the difference of total energies with and without a core hole, corrected on a surface for the hole's periodic images. Each functional takes the same structure, which r²SCAN+rVV10 in our DFT code relaxed, mostly from a learned potential's proposal. Each element's binding energies are tied to one measured line, so the functionals' agreement on their size shows little, and it's their changes between members that test them. The runs have a frozen core, and on our test molecules r²SCAN's 2p shifts of Al, Si, P and S were on average 6 to 7% larger than all-electron PySCF's, by up to 0.6 eV, and some metals' were off by as large a share or more. A small shift whose initial- and final-state parts nearly cancel can be off by a larger one. A member with unlike atoms of an element gives the sort that its note names. Unless the quantity names an element, that atom can be of another element from one member to the next, as the one that binds comes first. Outside metals each face has its own zero, its vacuum level, so a change of binding energy between faces includes that of their potentials, and spectra wouldn't show it as it stands. Members can differ in their site and coverage, and their own records have the known errors."], "members": [{"member": "SiH4", "note": "1s of surface O bonded to 2 Ga, and to Si of the species; its sort is unchecked against measurements", "r²SCAN": 1.07, "HSE06": 1.06, "PBEsol": 1.0}, {"member": "GeH4", "note": "1s of surface O bonded to 2 Ga, and to Ge of the species; its sort is unchecked against measurements", "r²SCAN": 0.73, "HSE06": 0.73, "PBEsol": 0.71}], "agreement": {"margin": 0.1, "all methods": {"on_each_member's_sign": {"agree": 2, "disagree": 0}, "on_each_pair's_order": {"agree": 1, "disagree": 0}}, "HSE06 against r²SCAN": {"on_each_member's_sign": {"agree": 2, "disagree": 0}, "on_each_pair's_order": {"agree": 1, "disagree": 0}, "mean_difference": -0.005, "mean_absolute_difference_as_percent_of_the_mean_size": 0.6, "mean_absolute_difference_in_changes_between_members_as_percent_of_their_mean_size": 2.9}, "PBEsol against r²SCAN": {"on_each_member's_sign": {"agree": 2, "disagree": 0}, "on_each_pair's_order": {"agree": 1, "disagree": 0}, "mean_difference": -0.045, "mean_absolute_difference_as_percent_of_the_mean_size": 5.0, "mean_absolute_difference_in_changes_between_members_as_percent_of_their_mean_size": 14.7}}}]}